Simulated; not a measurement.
{"formula": "AlAs", "space_group": "P6_3mc", "property": "point defect", "of": {"defect": "interstitial Al"}, "method": {"name": "r²SCAN supercell at one k-point, searched from several starting structures in PBEsol, corrected for its size, and set against HSE06's band edges", "program": "VASP 6.6.1, with our DFT code for the band edges and the permittivity, and pydefect 0.10.1 for the correction"}, "notes": ["Charges from +3 to +1 were calculated, in a supercell of 48 atoms whose images lie 10.4 Å apart. There, at one mean-value k-point, away from Γ, VASP relaxed ten defect structures with PBEsol, and then, with r²SCAN, the best at each charge that the defect held. A relaxation stops, often at its first step in the second functional, once it is predicted to gain under 4 meV more in the first or 8 meV in the second, and that gain is counted. One that runs out of steps may have up to 50 meV left. The size correction (after Kumagai and Oba) uses a static permittivity of 10.0 to 10.7 by axis.", "The remaining notes are on the crystal's structure and ground state.", "The gap in r²SCAN is typically 20 to 30% too narrow, by our tests."], "caution": "Some of these results are doubtful; see the notes after them.", "structure": {"cell": {"a": 4.007, "c": 6.586}, "sites": [["Al", "2b", "1/3", "2/3", 0], ["As", "2b", "1/3", "2/3", 0.3744]], "relaxed_in": "r²SCAN", "starting_structure": "a calculated one from the Alexandria database"}, "values": {"host_band_gap_eV": 2.39, "stable_charges": [2, 1, 0], "further_charges_may_be_stable": true, "transition_levels": [{"charges": "+2/+1", "above_valence_band_eV": 0.6, "below_conduction_band_eV": 1.79}, {"charges": "+1/0", "above_valence_band_eV": 2.35, "below_conduction_band_eV": 0.04, "kind": "shallow donor"}], "formation_energy_with_fermi_level_at_valence_band_top_eV": {"+3": 1.11, "+2": 1.07, "+1": 1.67, "0": 4.02}, "formation_energy_with_fermi_level_in_mid_gap_eV": 2.86, "growth_for_these_energies": {"favours_the_defect": "most", "chemical_potentials_from_elements_at_0_K_eV": {"Al": 0.0}, "in_equilibrium_with": ["elemental Al"]}, "opposite_growth": {"chemical_potentials_from_elements_at_0_K_eV": {"Al": -1.24}, "in_equilibrium_with": ["elemental As"], "adds_to_formation_energy_eV": 1.24}, "unpaired_electrons": {"+2": 1, "+1": 0}, "capture_of_a_carrier": {"charge_before": 2, "captures": "electron", "zero_phonon_line_eV": 1.79, "relaxation_energy_eV": 0.14, "mean_phonon_energy_meV": 33, "huang_rhys_factor": 4.3, "classical_barrier_to_nonradiative_capture_eV": 4.79, "emission_peak_if_radiative_eV": 1.65, "emission_width_at_300_K_eV": 0.21}}, "ground_state": {"method": "r²SCAN", "program": "our DFT code", "energy_above_hull_meV_per_atom": 6, "magnetic_order": "none"}, "notes_on_the_results": {"notes": ["Aligned by the mean electrostatic potential, HSE06's valence-band top lies 0.22 eV below r²SCAN's, and its conduction-band bottom 0.05 eV above r²SCAN's, whose gap is 2.12 eV with the supercell's settings. Unless it is said below, a deep level stays put while those edges move, so its depth changes by that edge's shift.", "The level (+1/0) is shallow: no supercell had that charge, and a hydrogen-like model with a calculated band mass of 0.32 free-electron masses binds it by roughly 0.042 eV.", "At a charge of +2, with one unpaired electron and 41% of the atoms' spin on one Al, it has 6 As at 2.58 to 3.10 Å and 3 Al at 2.77 Å. At a charge of +1, it has 6 As at 2.63 to 3.14 Å and 6 Al at 2.71 to 3.17 Å.", "At a charge of +3 it or the atoms near it can rearrange, but the best such structure that was found misses being stable by 0.04 eV where it comes nearest: it has 6 As at 2.58 to 2.96 Å and 3 Al at 2.76 Å.", "At a charge of +2 the defect can capture an electron from the conduction-band bottom, which frees 1.79 eV. The atoms then move, by 1.5 amu^½ Å in mass-weighted distance, and give 0.14 eV to phonons, so the emission peaks at 1.65 eV. Of that relaxation, 0.04 eV is the correction for the cell's size, mostly for the ions' polarisation beyond it. The motion and its forces are only those within the cell. By the forces that set off that motion, the phonons' mean energy is 33 meV, and so the Huang–Rhys factor is 4.3. That makes the band 0.16 eV wide at half its height in the cold, and 0.21 eV at 300 K. The two states' parabolas cross 4.8 eV up, which is the classical barrier to capture without light. Any error in HSE06's gap passes into these energies. Stiff modes rule the phonons' mean energy, so the Huang–Rhys factor is a lower bound. In our tests in GaN, this method's emission peaks were 0.15 to 0.9 eV too low.", "No run was made at a charge of 0, so a deeper state there isn't ruled out. No run was made at a negative charge, since the search stops where PBEsol shows no level of the defect's own for more electrons, so such a state isn't ruled out.", "The size correction reaches 2.0 eV, so the energy at a charge of +3 is less sure. Each charge's spin was chosen at a k-point that splits degenerate levels, and in PBEsol unless another came close there, so a higher one may be the true one. Only the nearest neighbours are listed, so longer bonds may be left out.", "The remaining notes are on the crystal's structure and ground state.", "The crystal lies 6 meV per atom above another structure of this formula, a measured one (COD 1540257) in space group F-43m."], "on_the_method": {"known_error": "This sort of defect wasn't checked systematically, but donors' levels deeper than 0.1 eV were 0.4 eV from measured ones on average, and anion vacancies' 0.6 eV; formation energies were 0.5 eV off for Schottky and Frenkel pairs, nearly all in halides, and a like calculation of neutral oxygen vacancies was 0.8 eV off."}}, "run_times": {"this_property": ["Our DFT code, r²SCAN single point (4 atoms, 144 k-points): 5 s on 4 vCPUs (Intel Xeon).", "Our DFT code, HSE06 single point with band energies (4 atoms, 144 k-points, bands at 1 k-point): 11 s on 16 vCPUs (Intel Xeon).", "Our DFT code, r²SCAN single point with band energies (4 atoms, 245 k-points, bands at 4 k-points): 6 s on 4 vCPUs (Intel Xeon).", "Our DFT code, r²SCAN DFPT Γ-point phonons, permittivity and Born charges with their ground state (4 atoms, 196 k-points, 600-point k-mesh for the density and further k-points of its own for the field's response): 38 s on 4 vCPUs (AMD EPYC).", "pydefect, finite-size charge corrections, 15 runs: 2 to 4 s each on 4 vCPUs, summing to 50 s.", "Its runs, timed or not, include those on the perfect crystal, and any on an element, but not those behind its hull of competing phases."]}}